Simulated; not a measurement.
{"formula": "Sr6AuSn2", "space_group": "P2_1/c", "property": "Mössbauer parameters", "of": {"nucleus": "119Sn"}, "method": {"name": "r²SCAN", "program": "dft", "known_error": "In our tests its isomer shifts missed 27 measured ones by 0.12 mm/s on average, and its splittings were typically a quarter off, and too large for tin(II)."}, "notes": ["The parameters are for atoms at rest. Velocities are for the γ ray of 23.87 keV. The splitting has the sign of eQVzz, for the excited level's tabulated quadrupole moment Q of −132 mb (Stone, IAEA, INDC(NDS)-0833, 2021).", "The hyperfine field rests on the calculated magnetic order, leaves out its orbital and dipolar parts, and isn't given as a value. At Sb in Pd₂MnSb it was 15% too large (Phys. Rev. C 13, OSTI 7362589).", "The isomer shift is against CaSnO₃ or SnO₂, from the density at the nucleus by a straight line that is fitted to the measured shifts of 27 sites. How well it ranks similar crystals hasn't been tested.", "Spin–orbit coupling is left out, which can move the gradients at and beside Au and Sn. In our tests it moved some heavy elements' by next to nothing, and Bi's in Bi₂Se₃ by over half.", "The gradients are those of the magnetic state, whose order, uneven filling of the orbitals or slight distortion can give a site a gradient or an asymmetry that the structure's symmetry forbids.", "The remaining notes are on the crystal's structure and ground state.", "r²SCAN can give a metal moments that are too large, or that the real one lacks, and can choose the wrong order."], "caution": "The crystal's structure or ground state is in some doubt; see the notes after the results.", "values": {"sites": {"Sn": {"isomer_shift_mm_per_s": 2.0, "quadrupole_splitting_mm_per_s": 0.67, "Vzz_1e21_V_per_m2": -7.9, "asymmetry": 0.42, "Vzz_axis": "at 32° to its shortest bond (to Sr)", "contact_hyperfine_field_T": null}}}, "structure": {"cell": {"a": 7.53, "b": 9.001, "c": 13.063, "beta": 124.03}, "sites": [["Sr", "4e", 0.0917, 0.1824, 0.4366], ["Sr", "4e", 0.2815, 0.6709, 0.4374], ["Sr", "4e", 0.3935, 0.0362, 0.2624], ["Au", "2a", 0, 0, 0], ["Sn", "4e", 0.1957, 0.1172, 0.744]], "relaxed_in": "r²SCAN", "starting_structure": "a calculated one from the Alexandria database"}, "ground_state": {"method": "r²SCAN", "program": "dft", "energy_above_hull_meV_per_atom": 106, "magnetic_order": "ferromagnetic", "kind_of_order_is_decided_in_this_method": false}, "notes_on_the_results": {"notes": ["At Sn, a coarser mesh of k-points changes the quadrupole splitting by 0.07 mm/s.", "At Sn the calculation gives a contact hyperfine field of +0.5 T, counted as positive along the crystal's net spin moment.", "By Löwdin's projections, Sn's valence shell holds 1.39 s and 3.38 p electrons, of which the p orbital along the axis of Vzz holds 1.18 electrons, and the two across it 1.10 each on average. These counts move charge from anions to cations, so they compare only between sites with like neighbours, and to about 0.03 electron. In our tests an imbalance of under 0.2 electron followed the gradient poorly. In a few test crystals an s electron was worth about +3.6 mm/s of shift, and a p electron −0.4.", "The remaining notes are on the crystal's structure and ground state.", "The magnetic order is undecided, since a rougher run with opposed spins, which are slight within the atomic spheres, ended near or below parallel spins and wasn't followed up."]}, "run_times": {"this_property": ["r²SCAN single point with electric field gradients (18 atoms, 280 k-points, spin-polarised): 12 min on 32 vCPUs (Intel Xeon).", "r²SCAN single point with electric field gradients (18 atoms, 120 k-points, spin-polarised): 30 min on 16 vCPUs (Intel Xeon).", "r²SCAN single point (18 atoms, 120 k-points, spin-polarised): 24 min on 16 vCPUs (Intel Xeon).", "Together these used 21 vCPU-hours."]}}